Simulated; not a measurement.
{"material": "amorphous Si₈₆Y₁₄ oxynitride with 56% N", "family": "silicate glasses and oxynitrides", "design": {"base": "Si", "second": "Y", "second_percent": 14, "third": null, "third_percent": 0, "fourth": null, "fourth_percent": 0, "nitrogen": 56}, "nominal_atomic_percent": {"N": 33.67, "O": 26.45, "Si": 34.29, "Y": 5.58}, "method": "The learned potential PET-MAD-S 1.6 cooled 6 melts of about 100 atoms (starting temperature 3900 to 4400 K) at 86 to 97 K/ps, with its pressure corrected to DFT's, to 45% of their starting temperature, and then to 300 K in a few ps. r²SCAN+rVV10 then relaxed each glass's atoms and volume at 0 K. Springs kept the hot anions from pairing. So fast a quench leaves more disorder than a real glass has, and the composition may really crystallise or unmix. VASP then calculated the cells in r²SCAN+rVV10 at one k-point, without spin. A cell counts as relaxed if no force is over 0.15 eV/Å. A learned potential proposes how the ions follow a strain or a field, and directions in which it slides are pinned. That can leave one cell's modulus a fifth too high. The moduli are Voigt's averages, an upper bound. Neighbours are counted within 1.32 times the cation's usual distance to its three nearest anions, and their means are over the cations. The mean bond length averages each kind of bond's median. The formation energy is from the elements' crystals and molecules, whose runs had their own cutoff and k-meshes, with no correction. The electrons' responses are plain r²SCAN's. The spectrum is of independent electrons on a finer mesh, with the empty bands raised by HSE06's shift. Tauc's line is fitted where α is 30,000 to 200,000 per cm, and no gap is given where it ends well below the cells' lowest transitions. The index is at 633 nm, from ε∞ in a finite field, with that spectrum's dispersion.", "check_against_measurements": {"summary": "Against measurements on dense films and bulk glasses of oxides and oxynitrides, this method's mean error, and its root-mean-square error in a change, were: density 1% low and 5% (45 cases); Young's modulus 18% low and 21% (29 cases); index 1% high and 3% (34 cases); dielectric constant κ 3% low and 37% (76 cases); Tauc gap 13% low and 23% (31 cases, and 1 with no value). Over amorphous materials of all sorts, they were 1% high and 2% for 50 bond lengths, and 1% high and 13% for 53 coordination numbers. No formation energy or thermal conductivity was compared.", "properties": {"density": {"bar": "met", "least_change_taken_as_resolved": "12%"}, "Young's modulus": {"bar": "missed, with an error in a change of 21% (23% among films), against a bar of 11% and 64% for predicting no change", "least_change_taken_as_resolved": "26%"}, "refractive index": {"bar": "missed, with an error in a change of 4.1% among films, against a bar of 3.5% and 19% for predicting no change", "least_change_taken_as_resolved": "7%"}, "dielectric constant κ": {"bar": "missed, with an error in a change of 37% (45% among films), against a bar of 15% and 90% for predicting no change", "least_change_taken_as_resolved": "57%"}, "Tauc gap": {"bar": "missed, with an error in a change of 23%, against a bar of 9% and 39% for predicting no change", "least_change_taken_as_resolved": "26%"}, "mean bond length": {"bar": "missed, with an error in a change of 2.7% among films, against a bar of 2% and 22% for predicting no change", "least_change_taken_as_resolved": "4%"}, "mean coordination number": {"bar": "missed, with an error in a change of 13% (15% among films), against a bar of 10% and 69% for predicting no change", "least_change_taken_as_resolved": "17%"}}}, "density_g_per_cm3": {"mean": 3.201, "standard_error": 0.04, "cells": 6}, "youngs_modulus_gpa": {"mean": 159.411, "standard_error": 3.724, "cells": 6}, "refractive_index": {"mean": 1.877, "standard_error": 0.016, "cells": 4}, "static_dielectric_constant": {"mean": 8.951, "standard_error": 0.687, "cells": 4}, "tauc_gap_ev": {"mean": 4.757, "standard_error": 0.074, "cells": 4}, "mean_coordination": {"mean": 4.332, "standard_error": 0.016, "cells": 6}, "mean_bond_length_angstrom": {"mean": 1.842, "standard_error": 0.005, "cells": 6}, "formation_energy_ev_per_atom": {"mean": -1.943, "standard_error": 0.013, "cells": 6}, "reuss_lower_bound_on_youngs_modulus_gpa": 152.708, "neighbours": {"N": {"Si": {"number": 2.657, "median_distance_angstrom": 1.732}, "Y": {"number": 0.567, "median_distance_angstrom": 2.45}}, "O": {"Si": {"number": 1.829, "median_distance_angstrom": 1.643}, "Y": {"number": 0.595, "median_distance_angstrom": 2.343}}, "Si": {"N": {"number": 2.605, "median_distance_angstrom": 1.732}, "O": {"number": 1.41, "median_distance_angstrom": 1.643}}, "Y": {"N": {"number": 3.455, "median_distance_angstrom": 2.45}, "O": {"number": 2.848, "median_distance_angstrom": 2.343}}}, "spectrum": {"note": "Near and below the gap it includes the defect states that so fast a quench leaves.", "photon_energy_ev": [3.8, 4.3, 4.8, 5.3, 5.8, 6.3, 6.8, 7.3, 7.8], "epsilon_2": [0.0, 0.026, 0.052, 0.18, 0.471, 0.939, 1.304, 1.714, 2.261]}, "notes_on_the_results": {"remarks": ["HSE06's highest filled and lowest empty levels at Γ, which may be a defect's, lie 4.60, 4.30, 4.01, 4.39 eV apart in the cells. It puts the six levels on each side of the gap 0.98 eV further apart, on average, than r²SCAN does.", "Tauc's line is fitted to the cells' mean r²SCAN spectrum of independent electrons, raised by that much, where α is 30,000 to 200,000 cm⁻¹. α first reaches 10,000 cm⁻¹ at 4.95 eV and 100,000 cm⁻¹ at 6.15 eV.", "The cells' own indices are 1.842, 1.890, 1.863, 1.913, and those cells' mean density is 3.208 g/cm³."]}, "run_times": ["melt and quench on the learned potential PET-MAD-S 1.6 (with VASP's single points, to correct its pressure), 6 runs (98 to 103 atoms): 5,271 to 6,111 s each on 4 vCPUs (AMD EPYC).", "r²SCAN+rVV10 relaxation in VASP, 6 runs (98 to 103 atoms): 155 to 387 s each on 16 vCPUs (AMD EPYC, Intel Xeon).", "r²SCAN response to a field in VASP, 4 runs (98 to 103 atoms): 615 to 1,580 s each on 16 vCPUs (AMD EPYC, Intel Xeon).", "r²SCAN+rVV10 force constants in VASP, 4 runs (98 to 103 atoms): 318 to 571 s each on 16 vCPUs (AMD EPYC, Intel Xeon).", "r²SCAN+rVV10 elastic constants in VASP, 6 runs (98 to 103 atoms): 435 to 890 s each on 16 vCPUs (AMD EPYC, Intel Xeon).", "HSE06 levels in VASP, 4 runs (98 to 103 atoms): 90 to 156 s each on 16 vCPUs (AMD EPYC, Intel Xeon).", "r²SCAN optical spectrum in VASP, 4 runs (98 to 103 atoms): 354 to 822 s each on 16 vCPUs (AMD EPYC, Intel Xeon)."]}